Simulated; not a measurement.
{"material": "amorphous Hf₀.₈P₀.₂O₂.₁ on monolayer WSe₂", "family": "amorphous insulators on monolayer channels", "design": {"channel": "WSe2", "host": "Hf", "guest": "P", "share": 0.2, "nitrogen": 0}, "what": "one cell of amorphous Hf₀.₈P₀.₂O₂.₁", "formula": "Hf24O63P6", "method": "Quenched from the melt with the learned potential PET-MAD, which also gave the vibrations, and relaxed with its cell in r²SCAN (our DFT code). The gap with vibrations is from one snapshot, so its difference from the gap at rest is noisy. A gap is at Γ. It passes over one filled level for every 20 anions, and up to as many empty ones that are spread over fewer than ten atoms. The optical permittivity is from r²SCAN in VASP.", "check_against_measurements": {"summary": "This method failed its check, against 20 barriers for holes by photoemission on MoS₂ and WS₂ of one or more layers. A change of insulator was 1.31 eV off (root mean square), where 0.5 was allowed and predicting no change gives 1.28. The values were 1.0 eV off, and the worst, one each of TiO₂ and ZnO, 2.5 eV. Three changes of channel on silica were 0.95 eV off, against 0.57. Six conduction edges by internal photoemission were from 0.4 eV too low to 1.4 eV too high. These figures are from before hydrogen was tethered to the anions in the melt. The channel's gap, which the barrier for electrons subtracts, is unchecked, as are the density, the permittivity and the bonds.", "properties": {}}, "caveats": ["By our own rule, a cell is partly crystallised if its cations' strongest Bragg peak is over half a perfect crystal's. Glassy ones have 0.15 to 0.4 of it, and some lie between.", "The hybrid's gaps of these glasses can miss those of real films by about 2 eV either way. Silica's is 9.9 eV against a measured 8.9 (Afanas'ev and Stesmans, 2000)."], "quench_ps": 13.8, "partly_crystallised": false, "density_g_cm3": 6.872, "optical_permittivity_zz": 3.416, "gap_ev": {"r2scan": 4.929, "hse06": 6.066, "dielectric_dependent_pbe0": 7.26, "dielectric_dependent_pbe0_with_vibrations": 6.874}, "cations": {"Hf": {"anions_around": 6.042, "median_bond_angstrom": 2.09}, "P": {"anions_around": 4.0, "median_bond_angstrom": 1.525}}, "largest_force_left_ev_angstrom": 0.024, "structure_from_learned_potential": {"lattice_angstrom": [[10.995, 0.0, 0.0], [0.0, 10.995, 0.0], [0.0, 0.0, 10.995]], "sites_fractional": [["O", 0.6449, 0.6772, 0.4828], ["O", 0.5244, 0.0815, 0.9431], ["O", 0.6396, 0.4664, 0.006], ["Hf", 0.9454, 0.4149, 0.5784], ["O", 0.3797, 0.748, 0.556], ["Hf", 0.614, 0.6142, 0.3087], ["Hf", 0.4928, 0.26, 0.6755], ["Hf", 0.5686, 0.0774, 0.4141], ["O", 0.4278, 0.4743, 0.9495], ["O", 0.5593, 0.6781, 0.6928], ["O", 0.8454, 0.7888, 0.5935], ["O", 0.8525, 0.2716, 0.4908], ["O", 0.3133, 0.8469, 0.239], ["Hf", 0.3125, 0.4854, 0.257], ["Hf", 0.2708, 0.7597, 0.4039], ["O", 0.879, 0.9342, 0.1271], ["O", 0.6437, 0.1855, 0.7561], ["O", 0.1829, 0.0897, 0.2179], ["O", 0.2338, 0.9401, 0.4488], ["Hf", 0.7448, 0.8627, 0.4505], ["Hf", 0.1956, 0.7637, 0.1207], ["O", 0.8073, 0.8734, 0.922], ["O", 0.3173, 0.2703, 0.5932], ["O", 0.125, 0.3844, 0.5805], ["O", 0.9949, 0.7773, 0.0407], ["O", 0.9483, 0.6027, 0.2073], ["O", 0.2152, 0.3727, 0.1617], ["P", 0.5145, 0.4244, 0.0446], ["O", 0.0089, 0.9805, 0.9323], ["O", 0.443, 0.0824, 0.2889], ["Hf", 0.7853, 0.0992, 0.2024], ["O", 0.6104, 0.9215, 0.7563], ["O", 0.7607, 0.7379, 0.3043], ["O", 0.4751, 0.892, 0.0714], ["O", 0.849, 0.0715, 0.7743], ["Hf", 0.0759, 0.0158, 0.3551], ["O", 0.6761, 0.2155, 0.2975], ["O", 0.1264, 0.7056, 0.4953], ["O", 0.9586, 0.1356, 0.2547], ["O", 0.7669, 0.484, 0.2844], ["P", 0.482, 0.7545, 0.0585], ["O", 0.9495, 0.3743, 0.197], ["O", 0.3569, 0.6888, 0.0644], ["O", 0.3262, 0.1461, 0.0286], ["P", 0.9131, 0.4848, 0.2708], ["Hf", 0.2301, 0.0573, 0.596], ["P", 0.4374, 0.1853, 0.958], ["O", 0.7541, 0.1123, 0.0294], ["O", 0.6086, 0.2363, 0.5278], ["O", 0.4369, 0.0719, 0.5832], ["Hf", 0.9215, 0.7851, 0.2347], ["Hf", 0.7822, 0.1713, 0.6321], ["O", 0.324, 0.9301, 0.7342], ["Hf", 0.0327, 0.7544, 0.6351], ["Hf", 0.4772, 0.5874, 0.5516], ["Hf", 0.5703, 0.563, 0.843], ["O", 0.2085, 0.6285, 0.2567], ["O", 0.0361, 0.2338, 0.9915], ["Hf", 0.7031, 0.3529, 0.4153], ["O", 0.0948, 0.9278, 0.6497], ["Hf", 1.0, 0.1628, 0.8342], ["Hf", 0.3475, 0.0078, 0.1599], ["O", 0.9181, 0.9069, 0.3787], ["P", 0.2557, 0.3864, 0.541], ["Hf", 0.6926, 0.0312, 0.8729], ["Hf", 0.0874, 0.2464, 0.1575], ["Hf", 0.7591, 0.6301, 0.6429], ["O", 0.7474, 0.0349, 0.5268], ["O", 0.9281, 0.2845, 0.7151], ["O", 0.5236, 0.4403, 0.6929], ["O", 0.3158, 0.5019, 0.587], ["Hf", 0.4787, 0.8875, 0.645], ["O", 0.6894, 0.9804, 0.3004], ["O", 0.1126, 0.7502, 0.7999], ["P", 0.9209, 0.8913, 0.9964], ["O", 0.7619, 0.4678, 0.5615], ["O", 0.5596, 0.4652, 0.4204], ["O", 0.4209, 0.6288, 0.3637], ["O", 0.9448, 0.5825, 0.6539], ["Hf", 0.1742, 0.9129, 0.8325], ["O", 0.2307, 0.9038, 0.0116], ["O", 0.1574, 0.1079, 0.7721], ["O", 0.4848, 0.4615, 0.1773], ["O", 0.0942, 0.8389, 0.2587], ["O", 0.5615, 0.9021, 0.478], ["O", 0.9648, 0.4796, 0.3989], ["O", 0.4047, 0.2437, 0.8376], ["O", 0.1056, 0.1303, 0.4891], ["O", 0.5635, 0.705, 0.161], ["O", 0.5069, 0.2805, 0.0443], ["O", 0.5388, 0.7193, 0.9368], ["O", 0.7415, 0.5756, 0.8096], ["O", 0.2709, 0.3835, 0.4022]]}, "structure_after_r2scan": {"lattice_angstrom": [[11.055, -0.076, -0.253], [-0.076, 11.004, -0.223], [-0.253, -0.223, 10.891]], "sites_fractional": [["O", 0.6441, 0.6829, 0.4822], ["O", 0.5353, 0.0757, 0.939], ["O", 0.6412, 0.4596, 0.0138], ["Hf", 0.947, 0.4231, 0.5902], ["O", 0.3871, 0.7519, 0.5552], ["Hf", 0.6094, 0.6132, 0.3059], ["Hf", 0.4938, 0.2542, 0.6722], ["Hf", 0.5796, 0.079, 0.3992], ["O", 0.4309, 0.4658, 0.9432], ["O", 0.5731, 0.6653, 0.6962], ["O", 0.8477, 0.7914, 0.5941], ["O", 0.8518, 0.2809, 0.4946], ["O", 0.3081, 0.8447, 0.2396], ["Hf", 0.3137, 0.4819, 0.2587], ["Hf", 0.2679, 0.7598, 0.4024], ["O", 0.8817, 0.9322, 0.1224], ["O", 0.6477, 0.1843, 0.7533], ["O", 0.1803, 0.0884, 0.2205], ["O", 0.2333, 0.9401, 0.4553], ["Hf", 0.7446, 0.8613, 0.4503], ["Hf", 0.1877, 0.7553, 0.1155], ["O", 0.8087, 0.8723, 0.9098], ["O", 0.3135, 0.2779, 0.5939], ["O", 0.1246, 0.3936, 0.5834], ["O", 0.9904, 0.7729, 0.0322], ["O", 0.9418, 0.5996, 0.2108], ["O", 0.2204, 0.3627, 0.1576], ["P", 0.5147, 0.4195, 0.0435], ["O", 0.0101, 0.9791, 0.9321], ["O", 0.4434, 0.0873, 0.2834], ["Hf", 0.7891, 0.0969, 0.2001], ["O", 0.6115, 0.9174, 0.745], ["O", 0.7563, 0.7354, 0.2993], ["O", 0.4644, 0.889, 0.0685], ["O", 0.8516, 0.0748, 0.7699], ["Hf", 0.0764, 0.0113, 0.3544], ["O", 0.6823, 0.2137, 0.2952], ["O", 0.1288, 0.7069, 0.4944], ["O", 0.9593, 0.1327, 0.2616], ["O", 0.7634, 0.4818, 0.2866], ["P", 0.4718, 0.7514, 0.0547], ["O", 0.9513, 0.3726, 0.2155], ["O", 0.3458, 0.687, 0.0526], ["O", 0.3338, 0.1274, 0.0162], ["P", 0.9089, 0.4876, 0.2808], ["Hf", 0.2272, 0.0659, 0.6036], ["P", 0.4436, 0.1734, 0.9535], ["O", 0.7638, 0.1125, 0.0251], ["O", 0.6106, 0.2364, 0.5242], ["O", 0.4299, 0.0809, 0.5863], ["Hf", 0.9144, 0.7826, 0.2299], ["Hf", 0.7848, 0.1785, 0.6314], ["O", 0.3249, 0.9399, 0.7363], ["Hf", 0.0353, 0.7581, 0.6324], ["Hf", 0.481, 0.5872, 0.5511], ["Hf", 0.5786, 0.5547, 0.8452], ["O", 0.2081, 0.6217, 0.2483], ["O", 0.0299, 0.2311, 0.0036], ["Hf", 0.7008, 0.3567, 0.4177], ["O", 0.0917, 0.9334, 0.6522], ["Hf", 0.0016, 0.1653, 0.8381], ["Hf", 0.3379, 0.003, 0.1576], ["O", 0.9179, 0.903, 0.3775], ["P", 0.253, 0.3927, 0.5428], ["Hf", 0.6986, 0.0324, 0.8641], ["Hf", 0.0853, 0.2462, 0.1708], ["Hf", 0.7615, 0.6371, 0.6553], ["O", 0.7559, 0.039, 0.5219], ["O", 0.9333, 0.2903, 0.7222], ["O", 0.5249, 0.434, 0.6931], ["O", 0.3184, 0.5095, 0.5884], ["Hf", 0.472, 0.904, 0.6347], ["O", 0.6924, 0.9776, 0.2915], ["O", 0.122, 0.7563, 0.7976], ["P", 0.9229, 0.8894, 0.9902], ["O", 0.7609, 0.4745, 0.5684], ["O", 0.5568, 0.4654, 0.4188], ["O", 0.4185, 0.6271, 0.3632], ["O", 0.9479, 0.5914, 0.6675], ["Hf", 0.1793, 0.9211, 0.8345], ["O", 0.2213, 0.9007, 0.0185], ["O", 0.1582, 0.1154, 0.7798], ["O", 0.4843, 0.4622, 0.1765], ["O", 0.0909, 0.83, 0.2589], ["O", 0.5634, 0.9116, 0.4718], ["O", 0.9575, 0.4958, 0.4135], ["O", 0.4106, 0.2309, 0.8325], ["O", 0.1026, 0.1306, 0.4915], ["O", 0.5503, 0.7058, 0.1635], ["O", 0.5048, 0.2756, 0.0465], ["O", 0.5321, 0.712, 0.9365], ["O", 0.7493, 0.5739, 0.8205], ["O", 0.2595, 0.386, 0.4018]]}, "run_times": ["r²SCAN and HSE06 on the channel in our DFT code, 2 runs (3 to 12 atoms): 24 to 45 s each on 16 vCPUs (AMD EPYC, Intel Xeon).", "melt, quench and vibrations of the glass with PET-MAD, 6 runs (93 atoms): 1,009 to 1,897 s each on 4 vCPUs (AMD EPYC, Intel Xeon).", "r²SCAN relaxation of the glass in our DFT code, 6 runs (93 atoms): 113 to 845 s each on 16 vCPUs (AMD EPYC).", "levels of the glass in our DFT code, once with HSE06 and twice with dielectric-dependent PBE0, 6 runs (93 atoms): 370 to 1,429 s each on 16 vCPUs (AMD EPYC, Intel Xeon).", "melt and quench of the film with PET-MAD, 16 runs (136 atoms): 2,160 to 2,617 s each on 4 vCPUs (AMD EPYC).", "relaxation of the sheet on the film with PET-MAD and D3, 16 runs (172 atoms): 290 to 881 s each on 4 vCPUs (AMD EPYC, Intel Xeon).", "r²SCAN+rVV10 relaxation of the stack in our DFT code, 16 runs (172 atoms): 101 to 336 s each on 16 vCPUs (AMD EPYC, Intel Xeon)."]}